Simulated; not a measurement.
{"formula": "La6CoPtAu2", "space_group": "P2_1/c", "property": "plasma frequency and Fermi velocity", "method": {"name": "r²SCAN", "program": "The DFT code and BoltzTraP2 26.3.1", "known_error": "In our tests on 28 metals, its plasma frequencies missed the measured ones by 13% in the median and were mostly too high, most of all in the magnets Fe and FeSn, at 1.7 and 2.6 times the measured."}, "notes": ["BoltzTraP2 interpolated the bands from 15062 irreducible k-points. The sums over the Fermi surface are at 300 K, without spin–orbit coupling. The plasma frequency is Drude's, unscreened. All electrons are taken to have one mean free path λ, which isn't calculated. Correlations that make electrons heavier are left out.", "The remaining notes are on the crystal's structure and ground state.", "r²SCAN puts the magnetic metals Cr, Fe and Co too low in energy beside many of their compounds, so one that has been made can seem unstable, most of all where that element is among its competing phases."], "values": {"plasma_frequency_eV": 1.8, "rms_fermi_velocity_1e5_m_per_s": 1.89, "resistivity_times_mean_free_path_1e-16_ohm_m2": 30.9, "lowest_plasma_frequency_eV": 1.67, "highest_plasma_frequency_eV": 2.0, "resistivity_times_mean_free_path_along_best_axis_1e-16_ohm_m2": 26.2, "resistivity_times_mean_free_path_along_worst_axis_1e-16_ohm_m2": 34.9}, "structure": {"cell": {"a": 7.119, "b": 7.718, "c": 13.276, "beta": 123.68}, "sites": [["La", "4e", 0.1093, 0.0392, 0.2497], ["La", "4e", 0.2391, 0.6988, 0.0704], ["La", "4e", 0.3705, 0.1731, 0.0684], ["Co", "2a", 0, 0, 0], ["Pt", "2d", 0.5, 0, 0.5], ["Au", "4e", 0.2946, 0.1014, 0.7445]], "relaxed_in": "r²SCAN", "starting_structure": "a calculated one from the Alexandria database"}, "ground_state": {"method": "r²SCAN", "program": "dft", "energy_above_hull_meV_per_atom": 62, "magnetic_order": "none"}, "notes_on_the_results": {"notes": ["The plasma frequency is 2.00 eV at 6° from the normal to the bc plane, 1.71 along b and 1.67 at 6° from c, with a root mean square of 1.80. On their own k-mesh, these sums have 1.05 states per eV and atom at the Fermi level.", "The resistivity times λ is 26.2 × 10⁻¹⁶ Ω m² at 4° from the normal to the bc plane, 32.8 along b and 34.9 at 4° from c, with a harmonic mean of 30.9."]}, "run_times": {"this_property": ["r²SCAN single point with band energies, 36 runs (20 atoms, 72 k-points): from 55 s (bands at 40 k-points) to 7.5 min (bands at 886 k-points) on 16 vCPUs (Intel Xeon), summing to 2.7 h.", "BoltzTraP2, band interpolation and Boltzmann transport, 5 runs (20 atoms, 12 bands): from 2 s (40 irreducible k-points) to 20 s (1,947 irreducible k-points) on 4 vCPUs (AMD EPYC), summing to 32 s.", "BoltzTraP2, band interpolation and Boltzmann transport, 2 runs (20 atoms, 12 bands): 3.6 min (5,316 irreducible k-points) and 11 min (15,062 irreducible k-points) on 32 vCPUs (AMD EPYC).", "Together these used 52 vCPU-hours."]}}